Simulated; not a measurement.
{"formula": "Y3Pd2Au", "space_group": "P2_1/m", "property": "Mössbauer parameters", "of": {"nucleus": "197Au"}, "method": {"name": "r²SCAN", "program": "dft", "known_error": "Those of linear gold(I) were 11 to 38% too small, and those of square-planar gold(III) up to 1.9 mm/s off, most of all where the measured one is near zero."}, "notes": ["Spin–orbit coupling is left out, which can move the gradients at and beside Au. In our tests it moved some heavy elements' by next to nothing, and Bi's in Bi₂Se₃ by over half.", "The line was fitted to shifts from −1.47 to +2.45 mm/s, so one outside that range may be further off."], "values": {"sites": {"Au": {"isomer_shift_mm_per_s": null, "quadrupole_splitting_mm_per_s": -2.09, "Vzz_1e21_V_per_m2": -18.3, "asymmetry": 0.68, "Vzz_axis": "along b"}}}, "structure": {"cell": {"a": 5.585, "b": 4.618, "c": 10.701, "beta": 96.85}, "sites": [["Y", "2e", 0.0928, 0.25, 0.2926], ["Y", "2e", 0.2488, 0.25, 0.9551], ["Y", "2e", 0.3818, 0.25, 0.6192], ["Pd", "2e", 0.5835, 0.25, 0.1977], ["Pd", "2e", 0.8537, 0.25, 0.5258], ["Au", "2e", 0.731, 0.25, 0.8578]], "relaxed_in": "r²SCAN", "starting_structure": "a guess, made by putting other elements into another crystal's structure, and relaxing or resizing it with learned potentials"}, "ground_state": {"method": "r²SCAN", "program": "dft", "energy_above_hull_meV_per_atom": 0, "magnetic_order": "none"}, "notes_on_the_results": {"notes": ["The parameters are for atoms at rest. Velocities are for the γ ray of 77.3 keV. The splitting has the sign of eQVzz, for the ground level's tabulated quadrupole moment Q of +547 mb (Stone, IAEA, INDC(NDS)-0833, 2021).", "At Au the isomer shift comes out as +6.99 mm/s.", "By Löwdin's projections in the DFT code, Au's d orbitals hold 9.57 electrons, and dxy + dx²−y² − (dxz + dyz)/2 − dz² is 0.00, with z along the axis of Vzz. These counts move charge from anions to cations, so they compare only between sites with like neighbours, and to about 0.03 electron. A positive imbalance makes Vzz more positive, but uneven p orbitals, which aren't counted, often outweigh it.", "The isomer shift is against a source in Pt, from the density at the nucleus by a straight line that is fitted to the measured shifts of 12 sites. It misses those by nearly a fifth of their range, so the shift isn't given as a value."]}, "run_times": {"this_property": ["r²SCAN single point with electric field gradients (12 atoms, 720 k-points): 28 s on 16 vCPUs (Intel Xeon).", "r²SCAN single point with electric field gradients on a coarser k-mesh as a check (12 atoms, 324 k-points): 1.8 min on 4 vCPUs (Intel Xeon).", "r²SCAN single point (12 atoms, 324 k-points): 23 s on 16 vCPUs (AMD EPYC).", "Together these used 21 vCPU-minutes."]}}